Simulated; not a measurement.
{"formula": "C7H9NO6S", "space_group": "P-1", "property": "band gap", "method": {"name": "HSE06, without phonons or spin–orbit coupling, but for the values that name the coupling", "program": "dft", "known_error": "In our tests on crystals of molecules or rare-gas atoms, HSE06's gap was 2 to 4.6 eV narrower than our G₀W₀'s and 3.8 narrower than one measured band gap, though 0.3 above one edge of absorption."}, "notes": ["Coordinates of k are in the reciprocal axes of the conventional cell."], "values": {"band_gap_eV": 4.28, "gap_type": "indirect", "valence_top_at": "zone-boundary point k = (0.5, −0.5, 0)", "conduction_bottom_at": "zone-boundary point k = (0.5, 0, 0)", "least_direct_gap_eV": 4.39, "least_direct_gap_at": "zone-boundary point k = (0.5, 0, 0)", "band_gap_with_spin_orbit_eV": 4.28}, "structure": {"cell": {"a": 5.069, "b": 7.428, "c": 11.769, "alpha": 93.11, "beta": 95.42, "gamma": 91.31}, "sites": [["C", "2i", -0.0072, 0.2415, 0.4856], ["C", "2i", 0.049, 0.7668, 0.3919], ["C", "2i", 0.0846, 0.2542, 0.2591], ["C", "2i", 0.1357, 0.8412, 0.7129], ["C", "2i", 0.1825, 0.8466, 0.5989], ["C", "2i", 0.2139, 0.3365, 0.4555], ["C", "2i", 0.2598, 0.3453, 0.3417], ["H", "2i", 0.0394, 0.7608, 0.9132], ["H", "2i", 0.1722, 0.2573, 0.819], ["H", "2i", 0.2386, 0.3675, 0.1217], ["H", "2i", 0.2505, 0.1414, 0.1213], ["H", "2i", 0.2682, 0.9117, 0.779], ["H", "2i", 0.2972, 0.854, 0.2911], ["H", "2i", 0.3527, 0.9219, 0.5757], ["H", "2i", 0.3481, 0.4019, 0.523], ["H", "2i", 0.4279, 0.4212, 0.3165], ["O", "2i", 0.1183, 0.2907, 0.6846], ["O", "2i", 0.2786, 0.8412, 0.3747], ["O", "2i", 0.2457, 0.2327, 0.899], ["O", "2i", 0.3596, 0.5888, 0.134], ["O", "2i", 0.3606, 0.911, 0.1671], ["O", "2i", 0.3671, 0.7842, 0.9726], ["N", "2i", 0.1374, 0.2515, 0.1396], ["S", "2i", 0.4423, 0.7594, 0.0928]], "relaxed_in": "r²SCAN+rVV10", "starting_structure": "a measured one from the Crystallography Open Database"}, "ground_state": {"method": "r²SCAN+rVV10", "program": "dft", "energy_above_hull_meV_per_atom": 140, "band_gap_eV": 3.53, "magnetic_order": "none"}, "notes_on_the_results": {"notes": ["Spin–orbit coupling doesn't change the gap in r²SCAN on this structure, and so is taken not to change HSE06's.", "The remaining notes are on the crystal's structure and ground state.", "Its volume ends 5% smaller than in the measured structure from which it began. The calculation leaves out thermal and zero-point expansion."]}, "run_times": {"this_property": ["HSE06 single point with band energies (48 atoms, 12 k-points, bands at 4 k-points): 33 s on 16 vCPUs (Intel Xeon).", "r²SCAN single point, 2 runs (48 atoms): 8 s (24 k-points) and 26 s (100 k-points) on 16 vCPUs (Intel Xeon).", "r²SCAN single point with band energies, 3 runs (48 atoms, 24 k-points): from 12 s (bands at 29 k-points) to 50 s (bands at 111 k-points) on 16 vCPUs (Intel Xeon), summing to 74 s.", "r²SCAN+SOC single point with band energies (48 atoms, 24 k-points, with a search for the band edges over many further k-points): 29 s on 16 vCPUs (Intel Xeon).", "Together these used 45 vCPU-minutes.", "Of these, the runs added for a study of the band edges with spin–orbit coupling (methods run: r²SCAN, r²SCAN+SOC) used 37 vCPU-minutes.", "A calculation may also rest on runs that weren't added for it."]}}